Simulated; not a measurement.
{"formula": "Sc4SiSb", "space_group": "C2/c", "property": "electric field gradients and quadrupole couplings", "method": {"name": "r²SCAN", "program": "dft", "known_error": "In our tests on 74 crystals, none a known magnet or with a U, 83 quadrupole couplings lay typically 10% from the measured ones, but small ones can be far off, and in four salts with nearly degenerate d orbitals Fe's Mössbauer splittings were mostly 1.6 to 3 times too large."}, "notes": ["The gradients are for atoms at rest. Vzz is the tensor's principal value of largest size. A coupling is the size of eQVzz/h, for the isotope's tabulated quadrupole moment Q (Stone, IAEA, INDC(NDS)-0833, 2021). A site's number counts its element's sites in the structure's order.", "Spin–orbit coupling is left out, which can move the gradients at and beside Sb. In our tests it moved some heavy elements' by next to nothing, and Bi's in Bi₂Se₃ by over half.", "The gradients are those of the magnetic state, whose order, uneven filling of the orbitals or slight distortion can give a site a gradient or an asymmetry that the structure's symmetry forbids. Where it makes a site's atoms differ, the largest is given. An NQR line leaves out the hyperfine field of that order, which would split it."], "caution": "Some of these results are doubtful; see the notes after them.", "structure": {"cell": {"a": 8.081, "b": 12.568, "c": 5.586, "beta": 112.82}, "sites": [["Sc", "8f", 0.1058, 0.1809, 0.0639], ["Sc", "8f", 0.2077, 0.4157, 0.3451], ["Si", "4e", 0, 0.9991, 0.25], ["Sb", "4e", 0, 0.6196, 0.25]], "relaxed_in": "r²SCAN", "starting_structure": "a calculated one from the Alexandria database"}, "values": {"sites": {"Sc1": {"Vzz_1e21_V_per_m2": 2.1, "asymmetry": 0.5, "isotope": "45Sc", "quadrupole_coupling_size_MHz": 11.2, "highest_NQR_line_MHz": 2.33}, "Sc2": {"Vzz_1e21_V_per_m2": -1.43, "asymmetry": 0.91, "isotope": "45Sc", "quadrupole_coupling_size_MHz": 7.62, "highest_NQR_line_MHz": 1.49}, "Si": {"Vzz_1e21_V_per_m2": 4.64, "asymmetry": 0.01}, "Sb": {"Vzz_1e21_V_per_m2": 7.97, "asymmetry": 0.76, "Vzz_axis": "at 67° to its shortest bond (to Sc)", "isotope": "121Sb", "quadrupole_coupling_size_MHz": 105, "highest_NQR_line_MHz": 28.8}}}, "ground_state": {"method": "r²SCAN", "program": "dft", "energy_above_hull_meV_per_atom": 111, "magnetic_order": "ferromagnetic", "kind_of_order_is_decided_in_this_method": false}, "notes_on_the_results": {"notes": ["By Löwdin's projections, Sb's p orbital along the axis of Vzz holds 1.33 electrons, and the two across it 1.36 each on average. These counts move charge from anions to cations, so they compare only between sites with like neighbours, and to about 0.03 electron. In our tests an imbalance of under 0.2 electron followed the gradient poorly.", "At Sc1, Sc2 and Si, a coarser mesh of k-points may change the gradient by up to a quarter, or by 0.04 × 10²¹ V/m² where it is small.", "Where the asymmetry is near 1, Vzz's sign and axis say little.", "The remaining notes are on the crystal's structure and ground state.", "The magnetic order is undecided, since the lowest states are too close to rank with confidence. DFT often gives a metal weak moments that the real one lacks, so this one's may not be real."]}, "run_times": {"this_property": ["r²SCAN single point with electric field gradients, 2 runs (12 atoms, spin-polarised): 2.8 min (360 k-points) and 4.1 min (768 k-points) on 16 vCPUs (Intel Xeon).", "r²SCAN single point (12 atoms, 360 k-points, spin-polarised): 4.0 min on 16 vCPUs (Intel Xeon).", "Together these used 2.9 vCPU-hours."]}}